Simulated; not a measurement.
{"formula": "AgCuF3", "space_group": "I4/mmm", "property": "relaxed structure and formation energy", "method": {"name": "r²SCAN", "program": "dft", "known_error": "On oxides and halides in our tests, it missed measured formation enthalpies by 0.07 eV per atom and volumes by 1% on average. Its competing phases and elements may have used any of our builds. Put on one zero, their energies agreed within 0.13 meV per atom in nine of ten, but about one magnetic run in fifty ended in another state."}, "notes": ["A learned potential took the relaxation's first steps, and DFT finished it. No distortion of lower symmetry was looked for, except any that an order of spins or orbitals brings, so the crystal may be unstable against one.", "The hull is built from a list of measured and predicted phases of these elements, in the same method. Most of those were relaxed by a learned potential and then loosely by DFT, which in a few left the potential's cell as it was.", "In our tests the cohesive energies of 22 transition metals missed by 0.4 eV per atom on average, and a compound carries its elements' errors in proportion.", "A label such as Cu1 counts that element's sites, in the structure's order.", "The formation energy is relative to fcc Ag, fcc Cu and F₂ molecules.", "r²SCAN can choose the wrong magnetic order, or give one to a crystal that really has none."], "caution": "Some of these results are doubtful; see the notes after them.", "structure": {"cell": {"a": 5.573, "c": 8.079}, "sites": [["Ag", "4d", 0, 0.5, 0.25], ["Cu", "2a", 0, 0, 0], ["Cu", "2b", 0, 0, 0.5], ["F", "4e", 0, 0, 0.23], ["F", "8h", 0.2592, 0.2592, 0]], "relaxed_in": "r²SCAN", "before_relaxation": {"source": "a calculated one from the Alexandria database", "space_group": "Pm-3m", "cell": {"a": 4.008}, "sites": [["Ag", "1a", 0, 0, 0], ["Cu", "1b", 0.5, 0.5, 0.5], ["F", "3c", 0, 0.5, 0.5]]}}, "values": {"formation_energy_eV_per_atom": -1.537, "energy_above_hull_meV_per_atom": 41, "cohesive_energy_eV_per_atom": 3.42, "band_gap_eV": 0.33, "gap_is_direct": true, "least_direct_gap_eV": 0.33, "density_g_per_cm3": 6.05, "volume_Å3_per_atom": 12.55, "magnetic_order": "ferrimagnetic", "kind_of_order_is_decided_in_this_method": false, "net_moment_μB_per_formula_unit": 0.0, "dimensions_of_bonding": 3, "is_polar": false, "nearest_neighbours_Å": {"Cu–F": 1.86, "Ag–F": 2.79}, "neighbours": {"Ag": "12 F (4 at 2.79 and 8 at 2.82 Å) [AgF₁₂ cuboctahedron]", "Cu1": "6 F (2 at 1.86 and 4 at 2.04 Å) [CuF₆ octahedron]", "Cu2": "6 F (4 at 1.90 and 2 at 2.18 Å) [CuF₆ octahedron, uneven bonds]", "F1": "2 Cu at 1.86 and 2.18 Å (180° apart) and 4 Ag at 2.79 Å", "F2": "2 Cu at 1.90 and 2.04 Å (180° apart) and 4 Ag at 2.82 Å"}, "shortest_distances_of_other_pairs_Å": {"Ag–Cu": 3.44, "Ag–Ag": 3.94, "Cu–Cu": 3.94}, "lowest_mixture_of_other_formulas": [{"formula": "Ag2CuF4", "space_group": "P2_1/c", "share_of_atoms": 0.7, "formation_energy_eV_per_atom": -1.465, "structure_is_from": "our own calculations"}, {"formula": "CuF2", "space_group": "P2_1/c", "share_of_atoms": 0.3, "formation_energy_eV_per_atom": -1.833, "structure_is_from": "the Materials Project"}], "energy_above_that_mixture_meV_per_atom": 38}, "notes_on_the_results": {"notes": ["The lowest orders lie so close that the rougher and the final runs rank them differently, so the kind of order isn't decided.", "The crystal's relaxation began in space group Pm-3m with 5 atoms in the primitive cell, and didn't keep that symmetry.", "Through its 12 F, Ag shares faces with 6 Ag and 8 Cu, and corners with 12 Ag. Through its 6 F, each Cu shares faces with 8 Ag, and corners with 6 Cu (Cu–F–Cu 180°).", "The crystal lies 41 meV per atom above another structure of this formula, one from the Materials Project in space group P-1. That structure has a formation energy of −1.578 eV per atom and 12.4 Å³ per atom, and is listed with 20 atoms in its primitive cell. On its own mesh of k-points, that structure's gap is 1.3 eV in r²SCAN (a full calculation may find another magnetic order, and a gap that differs by about 1 eV). The Materials Project or the COD lists a sample in that space group.", "Its opposed Cu moments are equal, as in an antiferromagnet, and it counts as ferrimagnetic only because no symmetry relates their sites.", "Against the structure on which the magnetic orders were first compared, the lowest one's relaxation strains the crystal by up to 2.3% and shifts atoms by up to 0.16 Å.", "The band gap is direct, at the zone-boundary point k = (0, 0, 1). Both edges of the gap belong to the spin of the negative moments. The valence bands are as high at Γ, to within 0.01 eV. Here k is in the reciprocal axes of the conventional cell.", "Without a U, the gap in r²SCAN of a compound with moments on an open d shell can be several times too narrow."]}, "run_times": {"relaxation_and_ground_state": ["The learned potential PET-MAD, first guess at the structure, which DFT may not use (5 atoms): 7 s on 4 vCPUs (AMD EPYC).", "r²SCAN single point, 13 runs: from 5 s (5 atoms, 128 k-points, spin-polarised) to 40 s (20 atoms, 108 k-points, spin-polarised, light settings) on 4 vCPUs (Intel Xeon), summing to 3.1 min.", "r²SCAN single point (20 atoms, 256 k-points, spin-polarised, light settings): 25 s on 16 vCPUs (Intel Xeon).", "r²SCAN relaxation, 2 runs (5 atoms, spin-polarised): 14 s (686 k-points, 5 steps) and 18 s (1,458 k-points, 2 steps) on 4 vCPUs (Intel Xeon).", "r²SCAN relaxation, 7 runs (spin-polarised): from 4 s (5 atoms, 2,048 k-points, 3 steps) to 45 s (20 atoms, 150 k-points, 6 steps) on 16 vCPUs, summing to 3.0 min.", "r²SCAN single point with band energies (10 atoms, 7×7×7 k-mesh, bands at 107 k-points, spin-polarised): 11 s on 16 vCPUs (Intel Xeon).", "r²SCAN single point with band energies (10 atoms, 7×7×7 k-mesh, bands at 7 k-points, spin-polarised): 17 s on 4 vCPUs (Intel Xeon).", "Together these used 73 vCPU-minutes."]}}